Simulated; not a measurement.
{"formula": "VCrAs2", "space_group": "Pmc2_1", "property": "magnetic moments under pressure", "method": {"name": "r²SCAN, from cells of slightly less and more volume with the shape and atoms relaxed, at 0 K", "program": "dft", "known_error": "In our tests of r²SCAN on three strongly magnetic metals, the net moment's fall with pressure was within 12% of the measured one in two of them, but three times too small in YFe₂, and in 29 crystals whose d ln m/d ln V was 1 or more, another meta-GGA found no magnetic order in half, and typically differed by a factor of two in the rest."}, "notes": ["r²SCAN can give V, Cr or Mn moments that are too large, or that the real metal lacks, and may then make it far too soft. In one test, on ten metals in which a third or more of the atoms were of those elements and had at least 1 μB, three bulk moduli were 24 to 43% below the measured ones, and the rest within 18%.", "The remaining notes are on the crystal's structure and ground state.", "r²SCAN can give a metal moments that are too large, or that the real one lacks, and can choose the wrong order."], "structure": {"cell": {"a": 3.574, "b": 6.291, "c": 5.826}, "sites": [["V", "2a", 0, 0.0407, 0], ["Cr", "2b", 0.5, 0.4729, 0.0127], ["As", "2a", 0, 0.3303, 0.2923], ["As", "2b", 0.5, 0.1689, 0.7237]], "relaxed_in": "r²SCAN", "starting_structure": "a calculated one from the Materials Project"}, "values": {"log_moment_slope_with_log_volume": 0.95, "hydrostatic_bulk_modulus_GPa": 94.3}, "ground_state": {"method": "r²SCAN", "program": "dft", "energy_above_hull_meV_per_atom": 0, "magnetic_order": "antiferromagnetic"}, "notes_on_the_results": {"notes": ["With 2% less and more volume (steps of 0.02 in ln V), and the shape and atoms relaxed, in the same magnetic order, the pressure changes by +1.96 and −1.81 GPa, which is a bulk modulus of 94.3 GPa. Each 1% of volume changes a by 0.37%, b by 0.33% and c by 0.30%.", "The integral of the spin density's size, which is 1.33 μB per atom, changes by −1.95% when squeezed and by +1.86% when stretched, so d ln m/d ln V is 0.95."]}, "run_times": {"this_property": ["r²SCAN relaxation in a fixed cell, 6 runs (16 atoms, 360 k-points, spin-polarised): from 46 s (2 steps) to 86 s (4 steps) on 16 vCPUs (AMD EPYC), summing to 6.4 min."]}}